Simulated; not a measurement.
{"formula": "C13H12ClNO2", "space_group": "P-1", "property": "refractive index and optical absorption", "method": {"name": "r²SCAN+rVV10 by independent particles, moved to HSE06's gap, without excitons, local fields, phonons or spin–orbit coupling", "program": "dft", "known_error": "In our tests on three crystals of molecules or rare-gas atoms the refractive index was 6 to 9% too high, partly because their relaxed cells are denser than the measured ones."}, "notes": ["Local fields, which are strong in a molecule or a molecular ion, would lower the index most along its bonds, and can halve the birefringence, though they hardly changed a carbonate's.", "The onsets rest on HSE06's gap, which is too narrow in such crystals, and leave out excitons, which lower a real edge and so take back much of that error, or reverse it. In our two tests, that gap lay 0.3 and 0.4 eV above the measured edge of absorption.", "Coordinates of k are in the reciprocal axes of the conventional cell.", "The remaining notes are on the crystal's structure and ground state.", "In a crystal of molecules, the gap in r²SCAN+rVV10 was typically 35 to 45% narrower than by G₀W₀ in our tests."], "structure": {"cell": {"a": 5.925, "b": 7.167, "c": 13.072, "alpha": 96.8, "beta": 90.3, "gamma": 95.97}, "sites": [["C", "2i", 0.0217, 0.3499, 0.2151], ["C", "2i", 0.0828, 0.295, 0.0321], ["C", "2i", 0.0878, 0.8652, 0.1609], ["C", "2i", 0.1099, 0.4077, 0.3222], ["C", "2i", 0.1378, 0.2232, 0.8484], ["C", "2i", 0.1451, 0.791, 0.9793], ["C", "2i", 0.1612, 0.3672, 0.1322], ["C", "2i", 0.2038, 0.7324, 0.8067], ["C", "2i", 0.2202, 0.3007, 0.9444], ["C", "2i", 0.227, 0.8726, 0.0776], ["C", "2i", 0.2461, 0.8697, 0.4472], ["C", "2i", 0.2795, 0.2296, 0.7542], ["C", "2i", 0.2967, 0.6668, 0.4338], ["H", "2i", 0.0645, 0.8776, 0.4382], ["H", "2i", 0.15, 0.9307, 0.2362], ["H", "2i", 0.2282, 0.3363, 0.708], ["H", "2i", 0.2121, 0.5869, 0.4909], ["H", "2i", 0.2564, 0.0945, 0.7051], ["H", "2i", 0.2968, 0.9343, 0.5247], ["H", "2i", 0.3348, 0.4307, 0.1445], ["H", "2i", 0.3362, 0.9514, 0.3918], ["H", "2i", 0.3947, 0.3641, 0.9544], ["H", "2i", 0.3974, 0.9453, 0.0849], ["H", "2i", 0.4596, 0.2638, 0.7734], ["H", "2i", 0.4785, 0.6521, 0.4361], ["O", "2i", 0.0929, 0.3058, 0.39], ["O", "2i", 0.2109, 0.5844, 0.332], ["N", "2i", 0.2857, 0.7977, 0.8974], ["Cl", "2i", 0.3973, 0.7377, 0.7058]], "relaxed_in": "r²SCAN+rVV10", "starting_structure": "a measured one from the Crystallography Open Database"}, "values": {"refractive_index_at_long_wavelengths": 1.83, "electronic_permittivity": 3.34, "refractive_index_at_589_nm": 1.89, "refractive_index_at_589_nm_by_polarisation": {"at 24° from b": 1.58, "at 31° from a": 1.88, "at 14° from c": 2.18}, "birefringence_at_long_wavelengths": 0.501, "birefringence_at_589_nm": 0.599, "abbe_number": 16, "onset_of_direct_absorption_at_1_per_μm_eV": 3.81, "onset_above_band_gap_eV": 0.04, "onset_of_direct_absorption_at_10_per_μm_eV": 3.97, "direct_absorption_at_589_nm_per_μm": 0, "efficiency_of_an_ideal_solar_cell_0.5_μm_thick_by_direct_absorption_percent": 0.2}, "ground_state": {"method": "r²SCAN+rVV10", "program": "dft", "energy_above_hull_meV_per_atom": 226, "magnetic_order": "none"}, "notes_on_the_results": {"notes": ["Every transition is moved up by 0.71 eV, which makes the least direct gap 3.79 eV, as in HSE06. That is also its band gap, to within 0.02 eV.", "The transition across r²SCAN+rVV10's least direct gap, at the zone-boundary point k = (0.5, 0, −0.5), is forbidden or nearly so: its Kane energy 2|p|²/m is under 0.01 eV. The first transition at that point whose mean Kane energy is 1 eV or more lies 0.55 eV higher.", "Some polarisation reaches 1 per μm at 3.79 eV, and at 4.30 eV all of them do, a spread of 0.51 eV. The first polarisation lies at 40° from a and the last at 16° from b, 75° apart.", "Up to 11 eV, the mean ε₂, smoothed by 0.1 eV, has peaks of 6.3 at 4.6 eV, 1.5 at 6.1 eV and 1.3 at 7.8 eV.", "The remaining notes are on the crystal's structure and ground state.", "Its volume ends 6% smaller than in the measured structure from which it began. The calculation leaves out thermal and zero-point expansion."]}, "run_times": {"this_property": ["HSE06 single point with band energies (58 atoms, 12 k-points, bands at 7 k-points): 23 s on 16 vCPUs (AMD EPYC).", "r²SCAN+rVV10 single point with independent-particle optics (58 atoms, 32 k-points, 224 bands, k·p interpolation between the k-points): 25 s on 16 vCPUs (AMD EPYC).", "r²SCAN+rVV10 single point with independent-particle optics (58 atoms, 32 k-points, 1 k-point for the optics, 80 empty bands): 17 s on 16 vCPUs (AMD EPYC).", "Together these used 17 vCPU-minutes."]}}